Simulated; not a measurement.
{"formula": "Ni6GaAl3", "space_group": "P2_1/m", "property": "plasma frequency and Fermi velocity", "method": {"name": "r²SCAN", "program": "The DFT code and BoltzTraP2 26.3.1", "known_error": "In our tests on 28 metals, its plasma frequencies missed the measured ones by 13% in the median and were mostly too high, most of all in the magnets Fe and FeSn, at 1.7 and 2.6 times the measured."}, "notes": ["BoltzTraP2 interpolated the bands from 13846 irreducible k-points. The sums over the Fermi surface are at 300 K, without spin–orbit coupling. The plasma frequency is Drude's, unscreened. All electrons are taken to have one mean free path λ, which isn't calculated. Correlations that make electrons heavier are left out."], "values": {"plasma_frequency_eV": 4.51, "rms_fermi_velocity_1e5_m_per_s": 4.06, "resistivity_times_mean_free_path_1e-16_ohm_m2": 10.4, "lowest_plasma_frequency_eV": 3.99, "highest_plasma_frequency_eV": 4.99, "resistivity_times_mean_free_path_along_best_axis_1e-16_ohm_m2": 8.56, "resistivity_times_mean_free_path_along_worst_axis_1e-16_ohm_m2": 12.8}, "structure": {"cell": {"a": 6.961, "b": 4.018, "c": 8.537, "beta": 106.22}, "sites": [["Ni", "2e", 0.0491, 0.25, 0.4043], ["Ni", "2e", 0.2523, 0.25, 0.9984], ["Ni", "2e", 0.3506, 0.25, 0.3039], ["Ni", "2e", 0.4438, 0.25, 0.6016], ["Ni", "2e", 0.6501, 0.25, 0.1959], ["Ni", "2e", 0.8534, 0.25, 0.7998], ["Ga", "2e", 0.5562, 0.25, 0.8913], ["Al", "2e", 0.1487, 0.25, 0.7006], ["Al", "2e", 0.7382, 0.25, 0.5017], ["Al", "2e", 0.9593, 0.25, 0.1049]], "relaxed_in": "r²SCAN", "starting_structure": "a calculated one from the Alexandria database"}, "ground_state": {"method": "r²SCAN", "program": "dft", "energy_above_hull_meV_per_atom": 38, "magnetic_order": "none"}, "notes_on_the_results": {"notes": ["The plasma frequency is 4.99 eV along b, 4.49 at 10° from the normal to the ab plane and 3.99 at 10° from a, with a root mean square of 4.51. On their own k-mesh, these sums have 0.54 states per eV and atom at the Fermi level.", "The resistivity times λ is 8.56 × 10⁻¹⁶ Ω m² along b, 10.7 at 8° from the normal to the ab plane and 12.8 at 8° from a, with a harmonic mean of 10.4."]}, "run_times": {"this_property": ["r²SCAN single point with band energies, 42 runs (20 atoms, 200 k-points): from 15 s (bands at 95 k-points) to 1.7 min (bands at 620 k-points) on 16 vCPUs, summing to 40 min.", "BoltzTraP2, band interpolation and Boltzmann transport, 4 runs (20 atoms, 12 bands): from 4 s (95 irreducible k-points) to 20 s (1,777 irreducible k-points) on 4 vCPUs (AMD EPYC), summing to 36 s.", "BoltzTraP2, band interpolation and Boltzmann transport, 2 runs (20 atoms, 12 bands): 67 s (4,960 irreducible k-points) and 9.8 min (13,846 irreducible k-points) on 32 vCPUs.", "Together these used 17 vCPU-hours."]}}